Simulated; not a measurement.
{"formula": "SnReF6", "space_group": "Fm-3m", "property": "Mössbauer parameters", "of": {"nucleus": "119Sn"}, "method": {"name": "r²SCAN", "program": "dft", "known_error": "In our tests its isomer shifts missed 27 measured ones by 0.12 mm/s on average, and its splittings were typically a quarter off, and too large for tin(II)."}, "notes": ["The parameters are for atoms at rest. Velocities are for the γ ray of 23.87 keV.", "The hyperfine field rests on the calculated magnetic order, leaves out its orbital and dipolar parts, and isn't given as a value. At Sb in Pd₂MnSb it was 15% too large (Phys. Rev. C 13, OSTI 7362589).", "The isomer shift is against CaSnO₃ or SnO₂, from the density at the nucleus by a straight line that is fitted to the measured shifts of 27 sites. How well it ranks similar crystals hasn't been tested.", "The values leave out spin–orbit coupling.", "The remaining notes are on the crystal's structure and ground state.", "With spin–orbit coupling a gap in r²SCAN is usually too narrow, so it needn't be nearer the real one than the gap without.", "The magnetic orders were compared without spin–orbit coupling, which is strong on Re, and can change which is lowest.", "r²SCAN can choose the wrong magnetic order, or give one to a crystal that really has none."], "caution": "The crystal's structure or ground state is in some doubt; see the notes after the results.", "structure": {"cell": {"a": 8.679}, "sites": [["Sn", "4a", 0, 0, 0], ["Re", "4b", 0.5, 0.5, 0.5], ["F", "24e", 0.2739, 0, 0]], "relaxed_in": "r²SCAN", "starting_structure": "a calculated one, made by putting other elements into a structure from the Materials Project or the Crystallography Open Database and relaxing it with the learned potential PET-OMat"}, "values": {"sites": {"Sn": {"isomer_shift_mm_per_s": 4.66, "quadrupole_splitting_mm_per_s": 0, "contact_hyperfine_field_T": null}}}, "ground_state": {"method": "r²SCAN", "program": "dft", "energy_above_hull_meV_per_atom": 68, "magnetic_order": "antiferromagnetic"}, "notes_on_the_results": {"notes": ["At Sn the calculation gives a contact hyperfine field of zero.", "By Löwdin's projections, Sn's valence shell holds 1.93 s and 0.78 p electrons. These counts move charge from anions to cations, so they compare only between sites with like neighbours, and to about 0.03 electron. In a few test crystals an s electron was worth about +3.6 mm/s of shift, and a p electron −0.4.", "The remaining notes are on the crystal's structure and ground state.", "Another structure of this formula, one built by analogy with a form of MnSnF₆, in space group R-3, lies 14 meV per atom below the crystal.", "Without a U, the gap in r²SCAN of a compound with moments on an open d shell can be several times too narrow."]}, "run_times": {"this_property": ["r²SCAN single point with electric field gradients (16 atoms, 108 k-points, spin-polarised): 18 s on 4 vCPUs (AMD EPYC).", "r²SCAN single point (16 atoms, 108 k-points, spin-polarised): 21 s on 4 vCPUs (AMD EPYC).", "Together these used 2.6 vCPU-minutes."]}}